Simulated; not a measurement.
{"material": "amorphous SiO₂/largely crystalline HfO₂ with an oxide layer of 75% Ta and 25% Sc", "family": "dipole layers between amorphous silica and largely crystalline hafnia", "design": {"dopant": "Sc", "codopant": "Ta", "share": 75}, "added_cations_1e14_per_cm2": {"Sc": 1.81, "Ta": 5.44}, "method": "Learned potentials made this structure. NEP89 quenched the two films, and PET-MAD relaxed them, and then, with every mass set to 25 u, melted the middle of the stack at 5000 K, held it at 3200 K for 4.5 ps, cooled it to 1400 K in 9 ps and then to 100 K, and relaxed it. r²SCAN at 500 eV (PAW, Γ point, dipole correction) then relaxed it for up to 12 steps, towards 0.12 eV/Å. Atoms tagged 0 stayed where the potentials put them, and those tagged 2 moved as one body. The undoped stacks' and crystalline oxides' values were calculated beforehand in the DFT code, with the same PAW files. A threshold shift is the vacuum step of a blank, which is the same stack with a layer of HfO₂, less this stack's.", "check_against_measurements": "This method missed its check: for six elements, differences between mean shifts were 0.32 V off, where 0.25 was allowed and predicting no change gives 0.44. That supports a large change's direction, and not its size. The other quantities are unchecked. Measured with Sc alone, in other stacks: −0.05 V for a whole film of its oxide, with fixed charge taken out (Adachi et al., ECS Transactions 11(4), 157, 2007).", "limits": "There is no silicon channel, gate metal or fixed charge, and the layer was put at the interface by hand. The potentials have no explicit long-range electrostatics. PET-MAD's energies favour large dipoles more than r²SCAN's do, so it probably exaggerates differences between layers. The slab's free faces can set its gap. The melt's height is fixed by an assumed volume for each oxide, which the added thickness mostly repeats.", "note": "This is one small glass. Its step scatters from glass to glass by 0.6 to 1.2 V, depending on the layer, so only the mean of many is a prediction. A state's shares are as the DFT code divides it among the atoms, and another division would give other shares.", "zero_of_the_shifts": "The blank only adds HfO₂ to HfO₂, which should shift nothing, yet its vacuum step lies 0.26 ± 0.05 V from that of the stack with no layer, for an unknown cause. So the zero of these shifts is unsure by about that much, and those from the blank were mostly more negative than the measured ones. This layer's mean shift is negative from the blank and positive from the stack with no layer, so the calculation doesn't show which way it moves a threshold.", "threshold_shift_of_all_cells_V": {"mean": -0.075, "standard_error": 0.071, "cells": 124, "mean_from_the_stack_with_no_layer": 0.193}, "r2SCAN": {"vacuum_step_hafnia_less_silica_eV": -1.353, "slab_gap_eV": 3.989, "highest_filled_state_shares": {"O": 0.95, "Si": 0.0, "Hf": 0.04, "Ta": 0.0, "Sc": 0.0}, "lowest_empty_state_shares": {"O": 0.35, "Si": 0.01, "Hf": 0.09, "Ta": 0.54, "Sc": 0.01}, "threshold_shift_V": -0.062, "largest_force_left_eV_per_angstrom": 0.061, "dopants": {"Sc": {"effective_coordination_number": 3.7, "oxygen_bond_angstrom": 1.988, "share_of_its_oxygens_on_Si": 0.0, "share_of_its_oxygens_on_Hf": 0.88}, "Ta": {"effective_coordination_number": 4.67, "oxygen_bond_angstrom": 1.912, "share_of_its_oxygens_on_Si": 0.19, "share_of_its_oxygens_on_Hf": 0.73}}, "Si_O_Si_bridges": 43, "oxygens_on_one_Si": 10, "O_O_bonds": 0}, "structure_from_the_learned_potentials": {"cell_angstrom": [10.5, 10.5, 30.0], "elements": "O O O O O Si Si O Si Si Si O Si Si O O O Si O Si Si O O Si Si Si O O O O O Si O O O O O O O O Si O O O Si O O O O O O O O Si O O O Si Si O Si Si Si O Si O Si O O O O O Hf O O O Hf O Hf O O O O O O O Hf O O O Hf Hf O O O O Hf O O O O O O Hf Hf O Hf O Hf O O Hf O O Hf Hf O O Hf O Hf O Hf O Hf O Hf O O Hf O Hf O O Hf O O O O O O O Hf Hf O O O Ta O O Ta Sc Ta Sc O O O O Ta O O Ta Ta O O O O O O O", "tags": "10101100000011110010110100110001001100111010000101011100101101001011011021122222121211221221222121211111111222211122211221121112221212122121121111111111111111111111111111", "positions_angstrom": [[9.686, 7.218, 10.899], [6.463, 9.793, 5.497], [2.966, 8.374, 16.513], [7.145, 3.904, 5.878], [9.142, 2.718, 13.193], [9.27, 0.74, 9.217], [5.062, 9.721, 6.335], [4.737, 3.018, 6.421], [2.286, 0.317, 6.414], [1.471, 7.931, 7.683], [6.609, 5.971, 8.77], [3.157, 4.156, 8.151], [8.52, 8.219, 17.165], [9.302, 5.778, 11.565], [1.144, 8.128, 9.31], [1.31, 6.096, 17.382], [5.326, 6.929, 8.395], [5.747, 4.28, 6.612], [3.467, 4.195, 13.142], [3.699, 2.698, 7.61], [0.038, 8.563, 10.448], [4.708, 3.446, 11.0], [3.79, 0.089, 5.778], [3.959, 4.726, 11.686], [8.681, 3.822, 6.446], [6.807, 9.943, 8.764], [9.637, 9.79, 9.843], [6.683, 7.957, 12.316], [4.597, 8.189, 6.225], [6.177, 4.528, 8.163], [0.676, 4.201, 8.79], [3.896, 2.204, 10.316], [8.748, 3.639, 8.065], [8.982, 10.395, 5.558], [7.901, 5.769, 12.466], [6.858, 6.155, 10.298], [1.889, 9.407, 7.126], [8.011, 6.479, 8.049], [9.748, 2.113, 9.972], [7.638, 0.795, 9.148], [2.167, 4.152, 9.449], [4.516, 2.015, 8.83], [2.527, 10.036, 13.167], [9.978, 0.842, 7.774], [9.97, 1.032, 6.158], [5.452, 10.163, 7.874], [8.366, 7.775, 5.735], [2.34, 2.688, 10.152], [2.732, 6.909, 7.431], [0.567, 9.234, 11.808], [0.962, 0.732, 5.55], [1.093, 8.086, 14.082], [3.844, 0.89, 11.211], [0.999, 9.527, 13.345], [9.45, 2.54, 5.799], [2.49, 1.681, 7.288], [7.571, 0.048, 12.093], [7.912, 9.303, 6.076], [6.396, 9.449, 11.785], [6.31, 9.295, 10.166], [9.066, 6.73, 6.79], [6.551, 6.431, 11.836], [4.341, 6.862, 7.086], [4.889, 5.607, 6.181], [3.826, 0.347, 12.749], [9.337, 5.275, 6.108], [9.73, 3.623, 9.336], [0.107, 2.847, 15.529], [0.046, 7.358, 7.12], [2.758, 5.172, 10.625], [9.164, 4.65, 10.423], [7.828, 9.237, 7.71], [9.745, 9.254, 22.963], [1.911, 5.391, 20.278], [9.591, 6.152, 20.782], [0.358, 0.504, 22.684], [7.077, 7.503, 24.054], [5.925, 2.254, 24.493], [4.486, 2.252, 22.974], [3.117, 9.245, 24.436], [6.216, 2.416, 13.45], [0.673, 5.754, 24.499], [10.245, 1.197, 18.262], [5.926, 5.757, 24.493], [10.094, 4.298, 18.258], [9.256, 1.95, 20.613], [7.077, 4.004, 24.059], [3.116, 5.748, 24.447], [4.451, 7.23, 18.558], [0.359, 4.002, 22.687], [9.742, 2.254, 22.966], [1.132, 4.149, 16.814], [3.08, 0.502, 22.488], [5.606, 4.002, 22.678], [3.117, 2.244, 24.452], [1.594, 7.739, 19.487], [9.744, 5.754, 22.962], [2.329, 1.326, 16.584], [0.674, 2.251, 24.503], [6.444, 5.018, 17.523], [4.038, 0.836, 18.483], [1.85, 10.197, 19.371], [7.916, 0.667, 14.975], [6.84, 5.812, 15.816], [0.886, 7.535, 15.92], [4.449, 2.187, 20.902], [0.216, 0.589, 20.118], [5.607, 7.5, 22.668], [4.488, 5.75, 22.973], [3.083, 7.49, 22.488], [8.364, 2.258, 24.431], [0.359, 6.191, 19.27], [7.02, 9.392, 20.443], [4.07, 9.161, 20.82], [1.825, 7.499, 24.073], [1.824, 3.999, 24.079], [8.333, 4.004, 22.474], [9.757, 9.42, 20.831], [8.245, 7.828, 20.41], [8.333, 0.508, 22.474], [7.074, 0.504, 24.057], [8.398, 2.15, 16.837], [3.292, 7.282, 20.253], [8.364, 9.254, 24.424], [2.978, 3.709, 20.306], [1.793, 1.954, 20.614], [9.923, 0.697, 16.079], [3.081, 3.992, 22.495], [0.674, 9.252, 24.5], [4.49, 9.25, 22.965], [7.105, 1.276, 18.835], [1.826, 0.5, 24.075], [0.558, 9.503, 16.634], [0.361, 7.504, 22.679], [8.8, 2.757, 18.724], [5.926, 9.254, 24.487], [8.365, 5.758, 24.426], [7.292, 3.769, 19.763], [8.335, 7.502, 22.472], [4.444, 5.478, 20.729], [0.735, 5.335, 15.125], [5.604, 0.504, 22.672], [6.808, 0.831, 16.93], [3.369, 0.518, 20.393], [5.139, 9.893, 12.705], [3.888, 1.538, 13.827], [10.367, 5.198, 12.637], [4.821, 8.046, 16.872], [7.012, 7.6, 17.04], [5.197, 6.972, 15.425], [4.47, 3.251, 14.476], [7.158, 0.717, 20.754], [7.746, 1.488, 13.332], [2.29, 10.077, 17.432], [5.462, 9.79, 16.758], [5.285, 2.162, 16.276], [8.42, 9.852, 17.024], [9.367, 7.471, 16.006], [9.933, 4.229, 14.242], [3.188, 3.7, 15.898], [8.481, 4.89, 15.084], [3.692, 2.388, 17.41], [5.998, 4.98, 19.358], [4.48, 3.712, 18.789], [6.818, 6.543, 19.934], [5.755, 4.543, 14.771], [0.061, 0.066, 14.208], [2.169, 3.312, 18.349], [5.049, 5.878, 12.054], [9.214, 7.699, 18.572]]}, "structure_after_r2SCAN": {"cell_angstrom": [10.5, 10.5, 30.0], "elements": "O O O O O Si Si O Si Si Si O Si Si O O O Si O Si Si O O Si Si Si O O O O O Si O O O O O O O O Si O O O Si O O O O O O O O Si O O O Si Si O Si Si Si O Si O Si O O O O O Hf O O O Hf O Hf O O O O O O O Hf O O O Hf Hf O O O O Hf O O O O O O Hf Hf O Hf O Hf O O Hf O O Hf Hf O O Hf O Hf O Hf O Hf O Hf O O Hf O Hf O O Hf O O O O O O O Hf Hf O O O Ta O O Ta Sc Ta Sc O O O O Ta O O Ta Ta O O O O O O O", "tags": "10101100000011110010110100110001001100111010000101011100101101001011011021122222121211221221222121211111111222211122211221121112221212122121121111111111111111111111111111", "positions_angstrom": [[9.714, 7.186, 10.919], [6.463, 9.793, 5.497], [3.465, 8.173, 16.508], [7.145, 3.904, 5.878], [9.496, 2.542, 13.177], [9.299, 0.715, 9.23], [5.062, 9.721, 6.335], [4.737, 3.018, 6.421], [2.286, 0.317, 6.414], [1.471, 7.931, 7.683], [6.609, 5.971, 8.77], [3.157, 4.156, 8.151], [9.029, 7.996, 17.086], [9.368, 5.735, 11.597], [1.167, 8.09, 9.303], [1.785, 5.868, 17.286], [5.326, 6.929, 8.395], [5.747, 4.28, 6.612], [3.69, 4.105, 13.176], [3.699, 2.698, 7.61], [0.085, 8.516, 10.456], [4.77, 3.461, 10.96], [3.79, 0.089, 5.778], [4.028, 4.712, 11.701], [8.681, 3.822, 6.446], [6.807, 9.943, 8.764], [9.714, 9.782, 9.874], [6.811, 7.905, 12.301], [4.597, 8.189, 6.225], [6.177, 4.528, 8.163], [0.676, 4.201, 8.79], [3.94, 2.213, 10.317], [8.748, 3.639, 8.065], [8.982, 10.395, 5.558], [7.964, 5.719, 12.494], [6.893, 6.097, 10.299], [1.889, 9.407, 7.126], [8.011, 6.479, 8.049], [9.77, 2.099, 9.969], [7.664, 0.776, 9.165], [2.175, 4.144, 9.465], [4.516, 2.015, 8.83], [2.753, 9.957, 13.067], [9.978, 0.842, 7.774], [9.97, 1.032, 6.158], [5.452, 10.163, 7.874], [8.366, 7.775, 5.735], [2.373, 2.679, 10.169], [2.732, 6.909, 7.431], [0.715, 9.108, 11.801], [0.962, 0.732, 5.55], [1.527, 7.913, 14.001], [3.972, 0.887, 11.185], [1.279, 9.349, 13.297], [9.45, 2.54, 5.799], [2.49, 1.681, 7.288], [7.842, -0.097, 12.061], [7.912, 9.303, 6.076], [6.589, 9.398, 11.766], [6.38, 9.256, 10.159], [9.066, 6.73, 6.79], [6.617, 6.384, 11.842], [4.341, 6.862, 7.086], [4.889, 5.607, 6.181], [4.028, 0.314, 12.701], [9.337, 5.275, 6.108], [9.735, 3.61, 9.335], [0.571, 2.636, 15.478], [0.046, 7.358, 7.12], [2.782, 5.136, 10.67], [9.191, 4.619, 10.447], [7.828, 9.237, 7.71], [10.322, 8.939, 22.91], [2.475, 5.118, 20.252], [10.156, 5.867, 20.71], [0.934, 0.189, 22.631], [7.653, 7.188, 24.001], [6.502, 1.938, 24.44], [5.062, 1.937, 22.921], [3.694, 8.93, 24.383], [6.515, 2.241, 13.393], [1.25, 5.439, 24.446], [10.783, 0.926, 18.223], [6.502, 5.442, 24.44], [10.643, 4.027, 18.214], [9.813, 1.67, 20.577], [7.654, 3.689, 24.006], [3.692, 5.433, 24.394], [4.985, 6.892, 18.488], [0.935, 3.687, 22.634], [10.319, 1.939, 22.913], [1.64, 3.916, 16.726], [3.657, 0.187, 22.435], [6.182, 3.687, 22.624], [3.693, 1.929, 24.399], [2.16, 7.455, 19.441], [10.32, 5.439, 22.909], [2.818, 1.161, 16.533], [1.25, 1.936, 24.45], [6.818, 4.82, 17.355], [4.537, 0.627, 18.421], [2.396, 9.909, 19.328], [8.208, 0.528, 14.946], [7.268, 5.625, 15.674], [1.403, 7.343, 15.848], [5.001, 1.882, 20.856], [0.766, 0.302, 20.065], [6.184, 7.185, 22.615], [5.065, 5.435, 22.92], [3.66, 7.175, 22.435], [8.941, 1.942, 24.378], [0.941, 5.9, 19.216], [7.581, 9.089, 20.395], [4.628, 8.864, 20.759], [2.402, 7.184, 24.02], [2.4, 3.684, 24.026], [8.91, 3.689, 22.421], [10.322, 9.125, 20.776], [8.821, 7.536, 20.348], [8.91, 0.193, 22.421], [7.651, 0.189, 24.004], [8.91, 1.916, 16.825], [3.844, 6.989, 20.212], [8.941, 8.939, 24.371], [3.527, 3.418, 20.264], [2.352, 1.662, 20.562], [10.38, 0.493, 16.074], [3.657, 3.676, 22.442], [1.251, 8.936, 24.447], [5.067, 8.935, 22.912], [7.636, 1.033, 18.812], [2.402, 0.185, 24.022], [1.08, 9.311, 16.564], [0.938, 7.189, 22.626], [9.345, 2.505, 18.701], [6.502, 8.939, 24.434], [8.942, 5.442, 24.373], [7.837, 3.599, 19.587], [8.912, 7.186, 22.419], [5.018, 5.192, 20.676], [1.224, 5.105, 15.014], [6.18, 0.189, 22.619], [7.263, 0.634, 16.898], [3.927, 0.224, 20.337], [5.363, 9.912, 12.668], [4.11, 1.479, 13.798], [10.48, 5.159, 12.62], [5.323, 7.817, 16.842], [7.528, 7.367, 16.929], [5.644, 6.837, 15.329], [4.839, 3.148, 14.395], [7.739, 0.405, 20.708], [8.069, 1.337, 13.308], [2.79, 9.898, 17.371], [5.954, 9.566, 16.797], [5.761, 1.978, 16.194], [8.905, 9.635, 16.948], [9.91, 7.314, 15.917], [10.363, 4.037, 14.189], [3.689, 3.573, 15.899], [8.955, 4.682, 15.104], [4.204, 2.185, 17.366], [6.503, 4.783, 19.221], [5.022, 3.425, 18.766], [7.367, 6.304, 19.827], [6.159, 4.439, 14.565], [0.342, -0.152, 14.191], [2.688, 3.119, 18.303], [5.091, 5.894, 12.043], [9.729, 7.467, 18.487]]}, "run_times": ["melt and quench of 2 cells with the learned potential PET-MAD, 64 runs (170 atoms): 2,195 to 5,505 s each on 4 vCPUs (AMD EPYC, Intel Xeon).", "r²SCAN relaxation, 126 runs (170 atoms): 146 to 971 s each on 16 vCPUs (AMD EPYC, Intel Xeon).", "HSE06 single point, 4 runs (170 atoms): 446 to 531 s each on 16 vCPUs (AMD EPYC)."]}